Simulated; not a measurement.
{"formula": "LaY2Ni2B2N3", "space_group": "I4/mmm", "property": "relaxed structure and formation energy", "method": {"name": "r²SCAN", "program": "dft", "known_error": "On compounds other than oxides and halides in our tests, it missed measured formation enthalpies by 0.06 eV per atom and volumes by 1.6% on average. Its competing phases and elements may have used any of our builds. Put on one zero, their energies agreed within 0.13 meV per atom in nine of ten, but about one magnetic run in fifty ended in another state."}, "notes": ["A learned potential took the relaxation's first steps, and DFT finished it. No distortion of lower symmetry was looked for, except any that an order of spins or orbitals brings, so the crystal may be unstable against one.", "The hull is built from a list of measured and predicted phases of these elements, in the same method. Most of those were relaxed by a learned potential and then loosely by DFT, which in a few left the potential's cell as it was.", "In our tests the cohesive energies of 22 transition metals missed by 0.4 eV per atom on average, and a compound carries its elements' errors in proportion.", "The states at the Fermi level are averaged over about 0.1 eV.", "A label such as N1 counts that element's sites, in the structure's order.", "Our list of phases has no other structure of this formula, so none was compared."], "values": {"formation_energy_eV_per_atom": -1.234, "energy_above_hull_meV_per_atom": 64, "cohesive_energy_eV_per_atom": 6.06, "band_gap_eV": 0.0, "states_at_fermi_level_per_eV_per_atom": 0.3, "unenhanced_sommerfeld_coefficient_mJ_per_K2_per_mol_of_atoms": 0.7, "density_g_per_cm3": 6.43, "volume_Å3_per_atom": 12.86, "magnetic_order": "none", "dimensions_of_bonding": 3, "is_polar": false, "nearest_neighbours_Å": {"B–N": 1.45, "Ni–B": 2.13, "La–N": 2.5, "Y–N": 2.5}, "neighbours": {"La": "6 N (4 at 2.50 and 2 at 2.52 Å), 4 La at 3.53 Å and 8 Y at 3.63 Å [LaN₆ octahedron]", "Y": "5 N (4 at 2.50 and 1 at 2.63 Å), 4 B at 2.83 Å, 4 Ni at 3.07 Å, 4 Y at 3.53 Å and 4 La at 3.63 Å", "Ni": "4 B at 2.13 Å, 4 Ni at 2.50 Å and 4 Y at 3.07 Å [NiB₄ tetrahedron]", "B": "1 N at 1.45 Å and 4 Ni at 2.13 Å", "N1": "4 La at 2.50 Å and 2 Y at 2.63 Å", "N2": "1 B at 1.45 Å, 4 Y at 2.50 Å and 1 La at 2.52 Å"}, "lowest_mixture_of_other_formulas": [{"formula": "Y3Ni2B2N3", "space_group": "I4/mmm", "share_of_atoms": 0.625, "formation_energy_eV_per_atom": -1.365, "structure_is_by_analogy": true}, {"formula": "La3B2N4", "space_group": "Immm", "share_of_atoms": 0.225, "formation_energy_eV_per_atom": -1.514, "structure_is_from": "the Materials Project"}, {"formula": "LaNi3B", "space_group": "Imma", "share_of_atoms": 0.125, "formation_energy_eV_per_atom": -0.433, "structure_is_from": "the Materials Project"}, {"formula": "YN", "space_group": "Fm-3m", "share_of_atoms": 0.025, "formation_energy_eV_per_atom": -1.959, "structure_is_from": "the Materials Project"}], "energy_above_that_mixture_meV_per_atom": 64}, "structure": {"cell": {"a": 3.535, "c": 20.587}, "sites": [["La", "2a", 0, 0, 0], ["Y", "4e", 0, 0, 0.3722], ["Ni", "4d", 0, 0.5, 0.25], ["B", "4e", 0, 0, 0.1925], ["N", "2b", 0, 0, 0.5], ["N", "4e", 0, 0, 0.1222]], "relaxed_in": "r²SCAN", "before_relaxation": {"source": "a calculated one from the Open Quantum Materials Database", "space_group": "I4/mmm", "cell": {"a": 3.548, "c": 20.524}, "sites": [["La", "2a", 0, 0, 0], ["Y", "4e", 0, 0, 0.3733], ["Ni", "4d", 0, 0.5, 0.25], ["B", "4e", 0, 0, 0.1926], ["N", "2b", 0, 0, 0.5], ["N", "4e", 0, 0, 0.122]]}}, "notes_on_the_results": {"notes": ["Through its 6 N, La shares edges with 4 La and 8 Y, and corners with 4 La (La–N–La 180°). Through its 5 N, Y shares edges with 4 La and 4 Y, and corners with 5 Y (Y–N–Y 175 to 180°). That count leaves out Ni and B.", "The formation energy is relative to double hcp La, hcp Y (ferromagnetic in r²SCAN, unlike the real metal; the moments lower that metal by about 40 meV per Y atom), ferromagnetic fcc Ni, α-rhombohedral B and N₂ molecules.", "No lower state came from starting with parallel or opposed spins.", "Its electrons could fill whole bands, but these overlap the next by at least 1.38 eV."]}, "run_times": {"relaxation_and_ground_state": ["The learned potential PET-OMat, first guess at the structure, which DFT may not use (10 atoms): 9 s on 4 vCPUs (AMD EPYC).", "r²SCAN single point, 9 runs: from 9 s (10 atoms, 392 k-points, light settings) to 31 s (20 atoms, 128 k-points, spin-polarised, light settings) on 4 vCPUs (AMD EPYC), summing to 2.3 min.", "r²SCAN single point, 2 runs (20 atoms, spin-polarised, light settings): 16 s (196 k-points) and 19 s (128 k-points) on 16 vCPUs (AMD EPYC).", "r²SCAN relaxation (10 atoms, 288 k-points, 6 steps): 23 s on 4 vCPUs (AMD EPYC).", "r²SCAN single point with band energies (10 atoms, 400 k-points, bands at 157 k-points): 9 s on 16 vCPUs (AMD EPYC).", "Together these used 23 vCPU-minutes."]}}